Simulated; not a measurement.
{"formula": "CaSnO3", "space_group": "P2_1/c", "property": "refractive index and optical absorption", "method": {"name": "r²SCAN by independent particles, moved to HSE06's gap, without excitons, local fields, phonons or spin–orbit coupling", "program": "dft", "known_error": "In our tests on 54 crystals with direct gaps over 1.2 eV, it missed the refractive index measured below the gap by 3% on average, while Abbe numbers were about a quarter too high, and absorption near the edge was often only half the measured."}, "notes": ["The remaining notes are on the crystal's structure and ground state.", "The gap in r²SCAN is typically 20 to 30% too narrow, by our tests."], "structure": {"cell": {"a": 6.433, "b": 5.499, "c": 7.324, "beta": 95.78}, "sites": [["Ca", "4e", 0.1122, 0.2317, 0.1638], ["Sn", "4e", 0.406, 0.7376, 0.0757], ["O", "4e", 0.1118, 0.68, 0.6114], ["O", "4e", 0.3054, 0.0868, 0.4498], ["O", "4e", 0.4322, 0.5606, 0.3319]], "relaxed_in": "r²SCAN", "starting_structure": "a calculated one from the Alexandria database"}, "values": {"refractive_index_at_long_wavelengths": 1.89, "electronic_permittivity": 3.57, "refractive_index_at_589_nm": 1.92, "refractive_index_at_589_nm_by_polarisation": {"at 21° from c": 1.89, "along b": 1.93, "at 15° from a": 1.94}, "birefringence_at_long_wavelengths": 0.044, "birefringence_at_589_nm": 0.045, "abbe_number": 38, "onset_of_direct_absorption_at_1_per_μm_eV": 4.36, "onset_above_band_gap_eV": 0.11, "onset_of_direct_absorption_at_10_per_μm_eV": 5.3, "direct_absorption_at_589_nm_per_μm": 0, "efficiency_of_an_ideal_solar_cell_0.5_μm_thick_by_direct_absorption_percent": 0.0}, "ground_state": {"method": "r²SCAN", "program": "dft", "energy_above_hull_meV_per_atom": 52, "magnetic_order": "none"}, "notes_on_the_results": {"notes": ["Every transition is moved up by 0.99 eV, which makes the least direct gap 4.30 eV, as in HSE06. The band gap in HSE06 is 4.24 eV, and without phonons nothing is absorbed between the two.", "The transition across r²SCAN's least direct gap, at Γ, is allowed: its Kane energy 2|p|²/m is 1.96 eV, as a mean over polarisations. That is summed over the 2 transitions within about 0.03 eV of the lowest.", "Some polarisation reaches 1 per μm at 4.31 eV, and at 5.05 eV all of them do, a spread of 0.74 eV. The first polarisation lies at 36° from c and the last at 33° from a, 88° apart.", "Up to 11 eV, the mean ε₂, smoothed by 0.1 eV, has a peak of 5.0 at 8.6 eV.", "The onsets share the error of HSE06's gap. In our tests on crystals other than halides to which it gave 4 to 6 eV, HSE06 missed 14 measured band gaps by 0.4 eV on average, nearly always too narrow, and 28 edges of absorption by as much, either way.", "The remaining notes are on the crystal's structure and ground state.", "The crystal lies 52 meV per atom above another structure of this formula, a measured one (COD 9015404) in space group Pnma."]}, "run_times": {"this_property": ["HSE06 single point with band energies (20 atoms, 24 k-points, bands at 5 k-points): 17 s on 16 vCPUs (AMD EPYC).", "r²SCAN single point with independent-particle optics (20 atoms, 75 k-points, 161 bands, k·p interpolation between the k-points): 70 s on 4 vCPUs (AMD EPYC).", "r²SCAN single point with independent-particle optics (20 atoms, 75 k-points, 1 k-point for the optics, 51 empty bands): 25 s on 4 vCPUs (AMD EPYC).", "Together these used 11 vCPU-minutes."]}}